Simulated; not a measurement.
{"series": "The residual resistivity of TaSi2 (C40) with O between the sites", "what_changes": "their number", "about": "These values are gathered from the members' own records, and the series may have further members that aren't given here. A pair of members is compared in the methods that have both. The methods disagree on it if two put it in opposite orders, each by more than any stated margin, and it's otherwise too close to tell if one is within that margin. Signs are counted likewise. A percentage is null where the mean size is within the margin. Agreement between methods doesn't show that they're right.", "quantities": [{"quantity": "the residual resistivity, in µΩ·cm", "methods_and_checks": ["The Kubo–Greenwood formula on plane-wave DFT in VASP, with our own extrapolation from an added scattering rate η to none, in three random supercells of about 200 sites, with their atoms at rest after relaxations by a learned potential and then PBEsol. That potential alone chose the place between the sites. The cells' scatter leaves a value unsure by several per cent or more, in all the methods alike, so close members' order is unsure. We didn't calculate whether a crystal would hold so much disorder. We compared about 680 of our results with about 3 defects for each 100 sites, in PBEsol, with the dilute limit by another method and program, which they needn't match exactly. In hosts with ample carriers, about 530 defects with no spin gave a median of 0.99 times that limit, with four fifths between 0.78 and 1.22 times, and all between 0.3 and 2.5. Another 70 weak scatterers, whose limit is under 5 µΩ·cm, gave 0.8 to 2.3 times, and 34 that were run with spin 0.2 to 1.9. In semimetals and other hosts with few carriers, 46 gave 0.1 to 3.3 times. That leaves out the cases that we call unresolved and ten whose guests lay in another place, and no larger amount was compared. The functionals share these errors, so their spread is no bound on them. This method narrowly passed its lab check on crystals. r²SCAN (or PBEsol, for three with moments) was off by a factor of 1.32 on average, where our limit for passing is 1.35, against the measured residual resistivities of 21 crystals with 2 to 26% of vacancies or solutes. It gave 0.6 to 1.3 times the measured value, but 3.5 times for one nitride whose perfect crystal is unstable. It put in the right order all ten pairs that differ only in amount, and whose measured values differ by over 20%. None had interstitials or exchanged atoms, and none was of NiAl, TiN, Ru, Mo, Rh or Ir."], "members": [{"member": "3.2 for each 100 of all its sites", "r²SCAN": 120.0, "PBEsol": 119.0, "LDA": 120.0}, {"member": "5.8 for each 100 of all its sites", "r²SCAN": 203.0, "PBEsol": 196.0, "LDA": 196.0}, {"member": "12.2 for each 100 of all its sites", "r²SCAN": 270.0, "PBEsol": 257.0, "LDA": 257.0}], "agreement": {"margin": 2.0, "all methods": {"on_each_member's_sign": {"agree": 3, "disagree": 0}, "on_each_pair's_order": {"agree": 3, "disagree": 0}}, "PBEsol against r²SCAN": {"on_each_member's_sign": {"agree": 3, "disagree": 0}, "on_each_pair's_order": {"agree": 3, "disagree": 0}, "mean_difference": -7.0, "mean_absolute_difference_as_percent_of_the_mean_size": 3.5, "mean_absolute_difference_in_changes_between_members_as_percent_of_their_mean_size": 8.0}, "LDA against r²SCAN": {"on_each_member's_sign": {"agree": 3, "disagree": 0}, "on_each_pair's_order": {"agree": 3, "disagree": 0}, "mean_difference": -6.67, "mean_absolute_difference_as_percent_of_the_mean_size": 3.4, "mean_absolute_difference_in_changes_between_members_as_percent_of_their_mean_size": 8.7}}}]}